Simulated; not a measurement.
{"formula": "Sc2Rh5ZnB2", "space_group": "P4/mbm", "property": "optical response and colour of a metal", "method": {"name": "r²SCAN", "program": "dft", "known_error": "In our tests on 21 metals, its reflectance near 633 nm missed the measured one by 4 percentage points in the median, but by 19 to 28 in copper, TiN and AuAl₂, and in an earlier test by 38 in VN."}, "notes": ["The spectrum is that of independent particles, without local fields or spin–orbit coupling. The free electrons' damping isn't calculated, but taken as 0.1 eV. The transitions between bands are smeared by 0.1 eV, and their lifetimes, which would smooth peaks and dips, are left out.", "A reflectance is a flat surface's at normal incidence, and the colour is that of its mirror reflection in daylight. They and ε are means over polarisations. The film is free-standing and has that mean ε, and the sunlight is AM1.5G. The sphere is far smaller than the wavelength, and a value for a range is a mean over photon energy.", "The lowest plasmon is taken as the first energy at which ε₁ rises through zero with an ε₂ under 2, or under 5 if that zero is sharp. The strongest peak of energy loss can lie far higher. Over 8 eV ε₁ often grazes zero, so the plasmon can be many eV wide, and another zero could have counted. Its energy hasn't been tested against measurement."], "values": {"unscreened_plasma_energy_of_free_electrons_eV": 3.14, "least_unscreened_plasma_energy_over_polarisations_eV": 2.75, "polarisation_of_plasmon_and_onset": "along c", "lowest_plasmon_eV": 8.86, "interband_onset_eV": null, "reflectance_percent": {"450 nm": 46, "550 nm": 50, "633 nm": 49, "650 nm": 50}, "permittivity_at_633_nm": {"ε1": 4.3, "ε2": 19}, "interband_ε2": {"0.5 eV": 36, "0.75 eV": 24, "1 eV": 28, "1.25 eV": 24, "1.5 eV": 24, "2 eV": 19, "3 eV": 14, "5 eV": 11}, "colour_CIELAB": {"L*": 76, "a*": -2, "b*": 4, "C*": 4}, "sunlight_absorbed_by_an_opaque_piece_percent": 47, "daylight_through_a_10_nm_film_percent": 24, "width_of_hyperbolic_range_eV": 0.0, "absorption_of_a_small_sphere_in_water_um2_per_um3": {"400 to 700 nm": 14, "700 to 1350 nm": 5.3}, "mean_interband_ε2_from_800_to_2500_nm": 26}, "structure": {"cell": {"a": 9.277, "c": 3.038}, "sites": [["Sc", "4g", 0.1754, 0.6754, 0], ["Rh", "2c", 0, 0.5, 0.5], ["Rh", "8j", 0.0705, 0.2169, 0.5], ["Zn", "2a", 0, 0, 0], ["B", "4g", 0.374, 0.874, 0]], "relaxed_in": "r²SCAN", "starting_structure": "a calculated one from the Materials Cloud three-dimensional crystals database, as copied in the data set Massive Atomic Diversity"}, "ground_state": {"method": "r²SCAN", "program": "dft", "energy_above_hull_meV_per_atom": 0, "magnetic_order": "none"}, "notes_on_the_results": {"notes": ["The free electrons' plasma energy is 3.14 eV (2.7 across c and 3.8 along c). The plasmon is given for light polarised along c, where the crystal conducts best. That polarisation's ε₁ first rises through zero at 1.64 eV, but with an ε₂ of 17 that is too damped to count as a plasmon. The lowest zero that is sharp, or has little loss, is the plasmon at 8.86 eV.", "For light polarised along c, the ε₂ of the transitions between bands is already over 1 at 0.3 eV, the lowest energy that is looked at, so no onset is given. A clear window, in which it stays under 1 just above the plasmon, is looked for only where the plasmon lies under 5 eV.", "At 633 nm, depending on the polarisation, it reflects 52% across c and 43% along c, a contrast of 9 points.", "The absorption of a small sphere of it in water has no strong, clear peak between 0.5 and 5 eV, but rises to 48 μm² per μm³ by 5 eV. The sphere's plasmon needs ε₁ near −3.5 and a small ε₂.", "From 0.77 eV to 1.64 eV, ε₁ is negative for one polarisation and positive for another, and that is the widest of several such stretches. But to count as hyperbolic it has to be larger in size than ε₂ in both, and no such range is 0.05 eV wide. Within that stretch it comes nearest at 1.12 eV, where ε is 11 + 26i across c and −11 + 30i along c."]}, "run_times": {"this_property": ["r²SCAN single point with independent-particle optics (20 atoms, 224 k-points, 152 empty bands): 44 min on 4 vCPUs (AMD EPYC)."]}}